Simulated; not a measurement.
{"formula": "YSc", "space_group": "C2/m", "property": "relaxed structure and formation energy", "method": {"name": "r²SCAN", "program": "dft", "known_error": "On alloys and other crystals with few anions or none in our tests, it missed measured formation enthalpies by 0.05 eV per atom and volumes by 1.5% on average. Its competing phases and elements may have used any of our builds. Put on one zero, their energies agreed within 0.13 meV per atom in nine of ten, but about one magnetic run in fifty ended in another state."}, "notes": ["A learned potential took the relaxation's first steps, and DFT finished it. No distortion of lower symmetry was looked for, except any that an order of spins or orbitals brings, so the crystal may be unstable against one.", "The hull is built from a list of measured and predicted phases of these elements, in the same method. Most of those were relaxed by a learned potential and then loosely by DFT, which in a few left the potential's cell as it was.", "In our tests the cohesive energies of 22 transition metals missed by 0.4 eV per atom on average, and a compound carries its elements' errors in proportion.", "The states at the Fermi level are averaged over about 0.1 eV.", "The formation energy is relative to hcp Y (ferromagnetic in r²SCAN, unlike the real metal; the moments lower that metal by about 40 meV per Y atom) and hcp Sc (ferromagnetic in r²SCAN, unlike the real metal; the moments lower that metal by about 40 meV per Sc atom).", "r²SCAN can give a metal moments that are too large, or that the real one lacks, and can choose the wrong order."], "caution": "Some of these results are doubtful; see the notes after them.", "values": {"formation_energy_eV_per_atom": 0.039, "energy_above_hull_meV_per_atom": 39, "cohesive_energy_eV_per_atom": 4.03, "band_gap_eV": 0.0, "states_at_fermi_level_per_eV_per_atom": 1.02, "unenhanced_sommerfeld_coefficient_mJ_per_K2_per_mol_of_atoms": 2.39, "density_g_per_cm3": 3.83, "volume_Å3_per_atom": 29.04, "magnetic_order": "antiferromagnetic", "kind_of_order_is_decided_in_this_method": false, "net_moment_μB_per_formula_unit": 0.0, "dimensions_of_bonding": 3, "is_polar": false, "nearest_neighbours_Å": {"Sc–Sc": 3.22, "Y–Sc": 3.4}, "neighbours": {"Y": "7 Sc at 3.40 to 3.49 Å and 5 Y (1 at 3.42, 2 at 3.53 and 2 at 3.58 Å) [anticuboctahedron]", "Sc": "5 Sc (2 at 3.22, 2 at 3.53 and 1 at 3.74 Å) and 7 Y at 3.40 to 3.49 Å [anticuboctahedron]"}, "lowest_mixture_of_other_formulas": [{"formula": "Sc", "share_of_atoms": 0.5}, {"formula": "Y", "share_of_atoms": 0.5}], "energy_above_that_mixture_meV_per_atom": 39}, "structure": {"cell": {"a": 12.41, "b": 3.527, "c": 5.937, "beta": 116.61}, "sites": [["Y", "4i", 0.1159, 0, 0.2977], ["Sc", "4i", 0.3629, 0, 0.1883]], "relaxed_in": "r²SCAN", "before_relaxation": {"source": "a calculated one from the Alexandria database", "space_group": "C2/m", "cell": {"a": 12.326, "b": 3.498, "c": 5.985, "beta": 118.08}, "sites": [["Y", "4i", 0.1186, 0, 0.2946], ["Sc", "4i", 0.3676, 0, 0.1973]]}}, "notes_on_the_results": {"notes": ["Another structure of this formula, one from Alexandria in space group Pmma, lies 9 meV per atom below the crystal. That structure has a formation energy of 0.031 eV per atom and 29.2 Å³ per atom, and is listed with 4 atoms in its primitive cell. On its own mesh of k-points, that structure's gap is zero in r²SCAN.", "The magnetic order is undecided, since the lowest states are too close to rank with confidence."]}, "run_times": {"relaxation_and_ground_state": ["The learned potential PET-MAD, first guess at the structure, which DFT may not use (4 atoms): 14 s on 4 vCPUs (AMD EPYC).", "r²SCAN single point, 10 runs (4 atoms): from 7 s (384 k-points, light settings) to 32 s (384 k-points, spin-polarised, light settings) on 4 vCPUs (AMD EPYC), summing to 3.5 min.", "r²SCAN single point, 22 runs (spin-polarised): from 8 s (8 atoms, 216 k-points, light settings) to 40 s (8 atoms, 960 k-points) on 16 vCPUs, summing to 5.4 min.", "r²SCAN relaxation, 4 runs (spin-polarised): from 12 s (4 atoms, 324 k-points, 5 steps) to 50 s (4 atoms, 1,920 k-points, 4 steps) on 16 vCPUs, summing to 2.3 min.", "r²SCAN single point (4 atoms, 384 k-points, spin-polarised, light settings): 58 s on 4 vCPUs (AMD EPYC).", "r²SCAN single point with band energies (8 atoms, 960 k-points, bands at 296 k-points, spin-polarised): 54 s on 16 vCPUs (Intel Xeon).", "Together these used 2.6 vCPU-hours."]}}